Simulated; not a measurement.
{"formula": "Ba2Zn3In5", "space_group": "Ibam", "property": "electric field gradients and quadrupole couplings", "method": {"name": "r²SCAN", "program": "dft", "known_error": "In our tests on 74 crystals, 83 quadrupole couplings of various elements lay typically 10% from the measured ones, and within 25% four times in five, though small ones can be far off."}, "notes": ["The gradients are for atoms at rest. Vzz is the tensor's principal value of largest size. A coupling is the size of eQVzz/h, for the isotope's tabulated quadrupole moment Q (Stone, IAEA, INDC(NDS)-0833, 2021). A site's number counts its element's sites in the structure's order.", "Spin–orbit coupling is left out, which can move the gradients at and beside In. In our tests it moved some heavy elements' by next to nothing, and Bi's in Bi₂Se₃ by over half."], "caution": "Some of these results are doubtful; see the notes after them.", "structure": {"cell": {"a": 11.764, "b": 13.416, "c": 6.708}, "sites": [["Ba", "8j", 0.2464, 0.1269, 0], ["Zn", "4a", 0, 0, 0.25], ["Zn", "8j", 0.1355, 0.3787, 0], ["In", "4b", 0.5, 0, 0.25], ["In", "8g", 0, 0.2584, 0.25], ["In", "8j", 0.1336, 0.8825, 0]], "relaxed_in": "r²SCAN", "starting_structure": "a calculated one from the Alexandria database"}, "values": {"sites": {"Ba": {"Vzz_1e21_V_per_m2": 3.83, "asymmetry": 0.05, "isotope": "137Ba", "quadrupole_coupling_size_MHz": 21.9, "highest_NQR_line_MHz": 10.9}, "Zn1": {"Vzz_1e21_V_per_m2": -2.92, "asymmetry": 0.35, "isotope": "67Zn", "quadrupole_coupling_size_MHz": 8.63, "highest_NQR_line_MHz": 2.53}, "Zn2": {"Vzz_1e21_V_per_m2": -0.82, "asymmetry": 0.18, "isotope": "67Zn", "quadrupole_coupling_size_MHz": 2.41, "highest_NQR_line_MHz": 0.719}, "In1": {"Vzz_1e21_V_per_m2": -9.29, "asymmetry": 0.05, "Vzz_axis": "along a", "isotope": "115In", "quadrupole_coupling_size_MHz": 173, "highest_NQR_line_MHz": 28.9}, "In2": {"Vzz_1e21_V_per_m2": -9.53, "asymmetry": 0.16, "Vzz_axis": "along a", "isotope": "115In", "quadrupole_coupling_size_MHz": 178, "highest_NQR_line_MHz": 29.6}, "In3": {"Vzz_1e21_V_per_m2": 2.55, "asymmetry": 0.89, "Vzz_axis": "at 65° to its shortest bond (to Zn)", "isotope": "115In", "quadrupole_coupling_size_MHz": 47.6, "highest_NQR_line_MHz": 7.41}}}, "ground_state": {"method": "r²SCAN", "program": "dft", "energy_above_hull_meV_per_atom": 24, "magnetic_order": "none"}, "notes_on_the_results": {"notes": ["At In3, a coarser mesh of k-points changes the gradient by 6%.", "By Löwdin's projections, In1's p orbital along the axis of Vzz holds 0.97 electrons, and the two across it 0.75 each on average; In2's p orbital along the axis of Vzz holds 0.87 electrons, and the two across it 0.70 each on average; In3's p orbital along the axis of Vzz holds 0.79 electrons, and the two across it 0.89 each on average. These counts move charge from anions to cations, so they compare only between sites with like neighbours, and to about 0.03 electron. In our tests such counts followed large changes of a gradient, but not always those of about 10%.", "At Ba, Zn1 and Zn2, a coarser mesh of k-points may change the gradient by up to a quarter, or by 0.04 × 10²¹ V/m² where it is small.", "Where the asymmetry is near 1, Vzz's sign and axis say little."]}, "run_times": {"this_property": ["r²SCAN single point with electric field gradients, 2 runs (20 atoms): 18 s (360 k-points) and 40 s (192 k-points) on 16 vCPUs.", "r²SCAN single point (20 atoms, 192 k-points): 20 s on 16 vCPUs (AMD EPYC).", "Together these used 21 vCPU-minutes."]}}